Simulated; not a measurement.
{"title": "Selective deposition: a molecule's loss from a full layer of Si(nBu)(OH)₃ [butyltrihydroxysilane] on bare Ru(0001), by heat", "notation": "A star marks what is bound to the surface. Where an atom or a bond is called the face's, it may be the layer's.", "scope": "Only a few sorts of loss were searched, and “the by-product” is whatever leaves the layer. The molecule's going back as it came isn't among them. What a scission leaves on the metal wasn't followed further. No other isomer of what leaves was searched.", "series": [{"series": "Selective deposition: a molecule's loss from a layer of Si(nBu)(OH)₃ [butyltrihydroxysilane] on each surface, by heat", "what_changes": "the surface"}, {"series": "Selective deposition: a molecule's loss from a layer of each inhibitor on bare Ru(0001), by heat", "what_changes": "the inhibitor"}], "method": {"slab": "The slab was cut from the bulk crystal, with 4 atomic layers. The lowest 2 are held at the bulk's places. Its pattern was then repeated in a wider cell. It carries a layer of SiC₄H₁₁O₃ from Si(nBu)(OH)₃, held by O–Ru bonds (Si(nBu)(OH)₃ → SiC₄H₁₁O₃* + ½ H₂), with 8 in the cell, or 5.1 per nm². Learned potentials proposed that packing, and it's full by our own criterion. For each sort of loss up to three molecules were tried, from the half that the potential finds better held (or the nearest pairs, for a disulfide), and the easiest is given. A weaker one may go sooner, and the last ones later. For this record DFT relaxed all but the 50 held atoms of the slab's 252 (Ru₁₀₀Si₈C₃₂H₈₈O₂₄), in a periodic cell of 13.49 by 13.49 Å at 120° (1.57 nm²) that is 32.5 Å high.", "dft": "Plane-wave PAW DFT, with a cutoff of 540 eV (around which the plane waves fade out), a 2×2 mesh of k-points shifted from Γ by 0.5 and 0.5 of a step, Gaussian smearing of 0.2 eV and a dipole correction. Structures were converged on r²SCAN+rVV10's own forces, to 0.03 eV/Å unless a doubt says otherwise, by our optimiser, in which a learned potential only chooses the next point. Each energy is then a single point with a search for lower electronic states, magnetic ones included. The values in optB88-vdW, rev-vdW-DF2 and RPBE are such single points on r²SCAN+rVV10's structures, and not those methods' own minima or saddles. RPBE has no dispersion term, so can put a state that dispersion binds, as it does a large adsorbed molecule, far too high.", "search_for_reactions": "The sorts of reaction were chosen by rule, from the molecule's groups and the face's sites. Each was searched with the potential PET-MAD (PET-MAD-S 1.6, learned from r²SCAN without spin), with D3(BJ) added, from many conformers at a few sites of each kind, by climbing from half-made bonds and by driving them. DFT followed the likeliest paths of the likeliest sorts, going by their tops and by how firmly their products are held. A product is its own path's, and a lower one may lie at another site. A saddle has a negative curvature in DFT, and was followed down on both sides. No barrier was searched for between the layer and a path's own start. A lower path, or another reaction altogether, may exist.", "warnings": "The optimiser's points go through the program's interface for dynamics, which can warn of a trajectory's energy whenever the search jumps to an unrelated structure. A real change of electronic state at a given structure shows against its single point, and is then listed as a doubt.", "states": "All of these are r²SCAN+rVV10's, unless a key names another method. An atom's number is its place in the cell, and a bonded neighbour is any atom within about 1.3 times the sum of the covalent radii, which at a saddle can be a mere contact. Energies count from the surface before the step, with any arriving gas far away. An imaginary wavenumber is from DFT's curvature along a direction that the optimiser's model gave, so its size is a lower limit. Atoms' moments are Hirshfeld's. The dipole is the whole cell's, and is positive where its positive end is on top. Lists of vibrations hold the other atoms still, and so can give a smaller imaginary one. Positions are those of the molecule and the atoms that hold it, with the vacuum along +z."}, "known_errors": ["This method's transition states missed our check against measurements: r²SCAN+rVV10 put 18 of 19, mostly of small molecules on silicon and metals, lower against the gas than experiments do, and was off by 0.38 eV on average (76% of their mean size, or 3.7 decades in a rate at 250 °C), and rev-vdW-DF2 by 0.30 eV (59%). A second check judged r²SCAN+rVV10's mean errors by pass marks that we fixed beforehand. Its measurements are mostly of small molecules, and its desorptions mostly of weakly bound ones, near 200 K. The 55 free-energy barriers to desorption from metals were 22% off, mostly too high, which passes, but is no better than guessing one value for all (rev-vdW-DF2 was 30% off, mostly too low, and misses). Without Au and Ag r²SCAN+rVV10's error is 32%, which would miss. The 31 on bare oxides and graphite were 18% off, which passes (rev-vdW-DF2 was 29% off, and misses). The 20 prefactors of desorption were 1.5 decades off, mostly too high, which only just passes, but is no better than guessing one value for all. The 16 free-energy barriers to a first reaction on metals were 26% off, mostly too low, which misses (rev-vdW-DF2 was 26% off, mostly too low, and misses). The 14 free-energy barriers to a layer's decomposition on metals were 51% off, mostly too high, which misses, and is no better than guessing one value for all (rev-vdW-DF2 was 50% off, and misses). The worst was four times too high, in a perfect layer that left its fragments no free site, and 3 more layers gave no value. The 10 chances that a precursor reacts at a collision were 4.2 decades off, too high in 8, which misses, and is no better than guessing one value for all (rev-vdW-DF2 was 4.0 decades off, too high in 8, and misses). About half of those references are our estimates from the dose that saturates a face, whereas the calculation is for its best site. The 12 chances that H₂ or CH₄ reacts at a collision with a metal were 1.6 decades off, too high in 12, which passes (rev-vdW-DF2 was 1.0 decades off, too high in 10, and passes). The 43 full layers' densities were 27% off, which misses. On metals the outcome was right for 42 of 43 molecules that react on heating, and 18 of 27 that leave whole, which misses. Another 5 of its slowest cases hadn't ended. No rate was checked for a precursor of Mo, Ru or Hf, on a native oxide, or for any precursor on a layer.", "Outside the rates, energies are electronic ones, extrapolated to no smearing, with no zero-point, thermal or entropy terms and no spin–orbit coupling. They hold for this slab and coverage, and the slab's size wasn't varied for this case.", "The layer is one small, perfect patch, and its neighbours' rearranging adds noise to every energy. A molecule beside a gap, a step or an earlier loss may go much sooner. One that has made further bonds to the face or to its neighbours, which this layer leaves out, may go much later.", "These are calculated steps on ideal slabs, and no forecast of whether or where a film grows, even where the methods agree. A rule that we built on such steps called 22 of 50 published cases of selective deposition rightly (44%), where always saying “no selectivity” gets 25."], "doubts": ["Some of these results are doubtful; see the notes after them."], "reactions": [{"sort": "Si–C scission, with which other bonds in the layer change too", "equation": "2 SiC₄H₁₁O₃* → SiC₄H₁₂O₃* + C₄H₉ + SiHO₃*", "reacting_bonds": {"where_the_path's_search_began": "with the C brought to a Ru atom bonded to one O and nine Ru, for the third molecule that was tried", "bonds_to_break": ["Si158–C162"], "pairs_that_the_search_drew_together": ["C162–Ru79"]}, "outcome": "One saddle was found on the path.", "values": [{"quantity": "energy of the highest saddle, from the surface before it", "eV": {"r²SCAN+rVV10": 2.64, "optB88-vdW": 2.63, "rev-vdW-DF2": 2.56, "RPBE": 2.45}, "agreement": "The slab's 3 methods with dispersion agree on the sign, and span 0.08 eV, or 3% of r²SCAN+rVV10's value. RPBE, without dispersion, has the same sign as r²SCAN+rVV10."}, {"quantity": "reaction energy with all the products on the surface, from the surface before it"}], "states": [{"state": "the path's start", "is": "a minimum", "energy_eV": 0.0, "lengths_Å": {"Si158–C162": 1.86, "C162–Ru79": 4.87}}, {"state": "the saddle", "is": "a saddle", "energy_eV": 2.64, "lengths_Å": {"Si158–C162": 2.59, "C162–Ru79": 4.93}, "imaginary_wavenumber_per_cm": 438, "bonded_neighbours_Å": {"Ru79": "O173 2.19, 9 Ru at 2.57 to 2.75, Si158 2.60", "Si158": "O173 1.59, O172 1.60, O175 1.66, Ru83 2.56, Ru79 2.60", "C162": "H170 1.08, H171 1.09, C161 1.48"}, "bader_charges_e": {"Ru79": 0.1, "Si158": 2.88, "C162": -0.15}, "moments_muB": {"cell": 0.62, "Ru79": -0.01, "Si158": 0.05, "C162": 0.53}, "work_function_eV": 3.32, "dipole_e_Å": 1.52, "other_bonds_since_the_reactants": "Ru79–Si158, Ru83–Si158 and O156–H157 formed, and H157–O172 parted"}, {"state": "the path's end", "is": "a minimum", "energy_eV": 2.4, "lengths_Å": {"Si158–C162": 3.89, "C162–Ru79": 5.83}, "bonded_neighbours_Å": {"Ru79": "O173 2.21, Si158 2.49, 9 Ru at 2.57 to 2.79", "Si158": "O173 1.60, O172 1.62, O175 1.66, Ru83 2.43, Ru79 2.49, Ru78 2.61", "C162": "H170 1.08, H171 1.08, C161 1.48"}, "bader_charges_e": {"Ru79": 0.1, "Si158": 2.75, "C162": -0.1}, "moments_muB": {"cell": 1.0, "Ru79": 0.0, "Si158": 0.0, "C162": 0.69}, "work_function_eV": 3.45, "dipole_e_Å": 1.41, "other_bonds_since_the_reactants": "Ru78–Si158, Ru79–Si158, Ru83–Si158 and O156–H157 formed, and H157–O172 parted"}], "vibrations_at_its_top": {"method": "r²SCAN+rVV10, harmonic, with imaginary wavenumbers written as negative", "moving_atoms": "CH3O2Si", "zero_point_energy_less_the_reactants_eV": -0.08, "wavenumbers_per_cm": [3196, 3091, 2317, 1448, 1259, 1021, 1013, 932, 790, 747, 737, 682, 468, 456, 374, 350, 311, 285, 267, 220, -407]}, "positions_Å": {"the saddle": "Ru79 4.02 0.75 12.32; Ru83 5.35 3.17 12.31; Si158 5.23 1.71 14.41; C161 4.64 0.76 17.78; C162 5.13 1.90 16.99; H170 4.45 2.73 16.83; H171 6.18 2.18 17.06; O172 5.11 3.30 14.51; O173 3.98 0.74 14.51; O175 6.71 0.98 14.64", "the path's end": "Ru78 6.78 0.77 12.33; Ru79 4.01 0.74 12.32; Ru83 5.35 3.19 12.31; Si158 5.27 1.71 14.24; C161 4.12 0.36 19.06; C162 4.88 1.16 18.07; H170 4.78 0.96 17.01; H171 5.68 1.81 18.40; O172 5.11 3.28 14.57; O173 4.00 0.78 14.53; O175 6.67 1.01 14.79"}}], "rates": {"about": "Rates are by transition-state theory, from each named method's energies on r²SCAN+rVV10's structures, with a value for each temperature. The spread is the range of the methods' logarithms. rev-vdW-DF2 and optB88-vdW are close kin, so their agreement shows little. Gases are ideal, with their translation, rigid rotation, symmetry number and spin. Calculated vibrations are r²SCAN+rVV10's harmonic ones, of the whole molecule and of the surface's light atoms that it engages. A small imaginary one counts as real, and any under 50 cm⁻¹ is raised to that. Estimated vibrations come from a rule of ours, which turns a gas's rigid motions into soft vibrations and is fitted to calculated ones, so their prefactors are only typical ones. On 919 calculated states, most of them outside that fit, it misses the free energy's thermal part by 12% on average (about 13-fold in a rate at 280 °C), and by far more with bulky ligands, so it's shifted to match a like calculated state where there is one. “At once” marks a constant over kT/h, about 10¹³ s⁻¹, where this theory fails and no spread is given. A reaction's rate is how fast an unreacted site is converted for good, if that were its only reaction. A product can fall back until its by-product leaves, or until a further step uses it up, which is assumed to take a second. Only the time that a site spends unreacted is counted, so a rate can exceed that step's. Tunnelling, other conformers and a weakly bound molecule's free gliding are left out, so the spread isn't the whole error. These are single steps on an ideal face, and not rates of growth.", "celsius": [150, 250, 350, 450], "reactions": [{"equation": "2 SiC₄H₁₁O₃* → SiC₄H₁₂O₃* + C₄H₉ + SiHO₃*", "note": "By r²SCAN+rVV10 at 150 °C its product mostly falls back, so its rate rests on the assumed further step, and would be higher if that is quicker, as when its parts move apart on the metal or one of them desorbs.", "vibrations": "calculated and estimated", "over_its_transition_state": {"log10_prefactor_per_second_at_250_C": 13.8, "arrhenius_activation_energy_eV_at_250_C": {"r²SCAN+rVV10": 2.62, "rev-vdW-DF2": 2.54, "optB88-vdW": 2.61}, "log10_rate_constant_per_second": {"r²SCAN+rVV10": [-17.4, -11.4, -7.4, -4.4], "rev-vdW-DF2": [-16.5, -6.8, -3.9], "optB88-vdW": [-17.3, -11.3, -7.3, -4.4]}}}]}, "notes_on_the_results": {"doubts": ["In 2 SiC₄H₁₁O₃* → SiC₄H₁₂O₃* + C₄H₉ + SiHO₃* nothing was followed to the gas. Its products lie where the path ended, which may be far above their lowest places. So the molecule may decompose nearly as fast as it crosses that top."]}, "run_times": ["r²SCAN+rVV10 relaxation, with the learned potential PET-MAD choosing the steps, 2 runs (252 atoms): 303 to 920 s each on 16 vCPUs (AMD EPYC, Intel Xeon).", "a run of the DFT code that needed more memory, 8 runs (252 atoms): 836 to 4,887 s each on 16 vCPUs (AMD EPYC, Intel Xeon).", "r²SCAN+rVV10 single point, with a search for lower electronic states, 10 runs (252 atoms): 1,214 to 3,963 s each on 32 vCPUs (AMD EPYC, Intel Xeon).", "search for the step's paths with the learned potential PET-MAD and D3(BJ) (252 atoms): 9,366 s on 32 vCPUs (AMD EPYC).", "r²SCAN+rVV10 search for saddles and their ends in the DFT code, with the learned potential PET-MAD choosing the steps (252 atoms): 47,454 s on 16 vCPUs (Intel Xeon).", "r²SCAN+rVV10 search for saddles and their ends in the DFT code, with the learned potential PET-MAD choosing the steps (252 atoms): 16,907 s on 32 vCPUs (Intel Xeon).", "rev-vdW-DF2 single point, with a search for lower electronic states (252 atoms): 1,290 s on 16 vCPUs (AMD EPYC).", "optB88-vdW single point, with a search for lower electronic states (252 atoms): 940 s on 32 vCPUs (Intel Xeon).", "RPBE single point, with a search for lower electronic states (252 atoms): 3,647 s on 16 vCPUs (Intel Xeon).", "rev-vdW-DF2 single points on 2 structures in the DFT code, with a search for lower electronic states (252 atoms): 3,740 s on 32 vCPUs (Intel Xeon).", "optB88-vdW single points on 2 structures in the DFT code, with a search for lower electronic states (252 atoms): 1,729 s on 32 vCPUs (AMD EPYC).", "RPBE single points on 2 structures in the DFT code, with a search for lower electronic states (252 atoms): 2,275 s on 32 vCPUs (Intel Xeon).", "r²SCAN+rVV10 force constants by finite differences in the DFT code, 2 runs (252 atoms): 2,650 to 5,580 s each on 32 vCPUs (AMD EPYC).", "r²SCAN+rVV10 force constants by finite differences in the DFT code, 2 runs (252 atoms): 3,661 to 5,169 s each on 16 vCPUs (Intel Xeon)."]}